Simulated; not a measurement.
{"formula": "ZnGa2GeN4", "space_group": "I-42m", "property": "surface energy and band edges", "of": {"face": "(1 1 0)", "terminations": ["ZnGeN2, with N at 1.50 Å beneath it as cut", "N, with 2 Ga at 0.10 Å beneath it as cut"]}, "method": {"name": "r²SCAN on a slab, with HSE06 for the band edges that are marked so", "program": "dft", "known_error": "In our tests on ten faces, ionisation energies were on average 0.4 eV off in HSE06 and 0.8 in r²SCAN, and up to 1.1 and 1.7 too low (MgO), and seven faces' affinities 0.3 and 0.4 eV off on average, and up to 0.9 and 1.2; the surface energy is untested."}, "notes": ["The band edges are the crystal's own, and leave out the face's states in the gap, which either side may hold.", "The cut breaks 7.1 Ga–N (1.95 Å), 3.5 Ge–N (1.86 Å) and 3.5 Zn–N (2.03 Å) bonds per nm², for the two new faces together.", "The slab's two sides differ, so its energy and stress are their means, and any pair of numbers is in the order of the terminations.", "The slab is bare and stoichiometric. A learned potential (PET-OMat) chose its cut and starting positions, from which r²SCAN relaxed it, with its middle held. A reconstruction may have been missed.", "The remaining notes are on the crystal's structure and ground state.", "The gap in r²SCAN is typically 20 to 30% too narrow, by our tests."], "structure": {"cell": {"a": 4.524, "c": 8.867}, "sites": [["Zn", "2a", 0, 0, 0], ["Ga", "4d", 0, 0.5, 0.25], ["Ge", "2b", 0, 0, 0.5], ["N", "8i", 0.234, 0.234, 0.3748]], "relaxed_in": "r²SCAN", "starting_structure": "a calculated one from the Alexandria database", "slab": {"atoms": 48, "thickness_A": 19.2, "surface_cell": {"a": 5.47, "b": 5.47, "gamma": 108.4}}}, "values": {"mean_surface_energy_J_per_m2": 1.99, "ionisation_energy_eV": [6.13, 6.16], "electron_affinity_eV": [4.04, 4.06], "ionisation_energy_hse06_eV": [6.6, 6.65], "electron_affinity_hse06_eV": [3.6, 3.66], "filled_surface_states_above_valence_top_eV": 0.19, "mean_tensile_surface_stress_averaged_over_directions_N_per_m": -0.4, "outer_atoms_move_out_from_slab_middle_A": [{"Zn": -0.15, "Ge": -0.24, "N": 0.01}, {"N": 0.11}]}, "ground_state": {"method": "r²SCAN", "program": "dft", "energy_above_hull_meV_per_atom": 6, "magnetic_order": "none"}, "run_times": {"this_property": ["The learned potential PET-OMat, first guess at the structure, which DFT may not use (8 atoms): 9 s on 4 vCPUs (Intel Xeon).", "The learned potential PET-OMat, screening and relaxations of candidate slabs, 4 runs (at most 128 atoms): from 64 s (1 face) to 4.0 min (13 faces) on 16 vCPUs, summing to 7.5 min.", "r²SCAN single point, 22 runs: from 13 s (48 atoms, 6 k-points, cell with vacuum) to 7.6 min (80 atoms, 70 k-points, cell with vacuum) on 16 vCPUs (AMD EPYC), summing to 33 min.", "r²SCAN single point, 11 runs: from 9 s (8 atoms, 128 k-points) to 2.2 min (8 atoms, 2,250 k-points) on 4 vCPUs (AMD EPYC), summing to 7.4 min.", "r²SCAN relaxation in a fixed cell, 6 runs (cell with vacuum): from 15 s (32 atoms, 9 k-points, 5 steps) to 95 s (80 atoms, 15 k-points, 5 steps) on 16 vCPUs, summing to 4.4 min.", "r²SCAN single point with band energies, 3 runs (cell with vacuum): from 42 s (48 atoms, 16 k-points, bands at 24 k-points) to 2.7 min (80 atoms, 24 k-points, bands at 29 k-points) on 16 vCPUs (AMD EPYC), summing to 5.5 min.", "r²SCAN single point with band energies, 2 runs (8 atoms, bands at 1 k-point): 6 s (75 k-points) and 8 s (5×5×5 k-mesh) on 4 vCPUs (AMD EPYC).", "HSE06 single point (8 atoms, 5×5×5 k-mesh): 8 s on 16 vCPUs (AMD EPYC).", "HSE06 single point, 3 runs (cell with vacuum): from 3.4 min (32 atoms, 9 k-points) to 24 min (48 atoms, 8 k-points) on 16 vCPUs (AMD EPYC), summing to 43 min.", "Together these used 25 vCPU-hours.", "These runs were for 7 cuts of its faces together."]}}